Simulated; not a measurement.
{"material": "amorphous SiO₂/largely crystalline HfO₂ with an oxide layer of 50% Nb and 50% Sn", "family": "dipole layers between amorphous silica and largely crystalline hafnia", "design": {"dopant": "Sn", "codopant": "Nb", "share": 50}, "added_cations_1e14_per_cm2": {"Nb": 3.63, "Sn": 3.63}, "method": "Learned potentials made this structure. NEP89 quenched the two films, and PET-MAD relaxed them, and then, with every mass set to 25 u, melted the middle of the stack at 5000 K, held it at 3200 K for 4.5 ps, cooled it to 1400 K in 9 ps and then to 100 K, and relaxed it. r²SCAN at 500 eV (PAW, Γ point, dipole correction) then relaxed it for up to 12 steps, towards 0.12 eV/Å. Atoms tagged 0 stayed where the potentials put them, and those tagged 2 moved as one body. The undoped stacks' and crystalline oxides' values were calculated beforehand in the DFT code, with the same PAW files. A threshold shift is the vacuum step of a blank, which is the same stack with a layer of HfO₂, less this stack's.", "check_against_measurements": "This method missed its check: for six elements, differences between mean shifts were 0.32 V off, where 0.25 was allowed and predicting no change gives 0.44. That supports a large change's direction, and not its size. The other quantities are unchecked. No measured shift was compared for Nb. No measured shift was compared for Sn.", "limits": "There is no silicon channel, gate metal or fixed charge, and the layer was put at the interface by hand. The potentials have no explicit long-range electrostatics. PET-MAD's energies favour large dipoles more than r²SCAN's do, so it probably exaggerates differences between layers. The slab's free faces can set its gap. The melt's height is fixed by an assumed volume for each oxide, which the added thickness mostly repeats.", "note": "This is one small glass. Its step scatters from glass to glass by 0.6 to 1.2 V, depending on the layer, so only the mean of many is a prediction. A state's shares are as the DFT code divides it among the atoms, and another division would give other shares.", "zero_of_the_shifts": "The blank only adds HfO₂ to HfO₂, which should shift nothing, yet its vacuum step lies 0.26 ± 0.05 V from that of the stack with no layer, for an unknown cause. So the zero of these shifts is unsure by about that much, and those from the blank were mostly more negative than the measured ones. This layer's mean shift is negative from the blank and positive from the stack with no layer, so the calculation doesn't show which way it moves a threshold.", "threshold_shift_of_all_cells_V": {"mean": -0.095, "standard_error": 0.073, "cells": 119, "mean_from_the_stack_with_no_layer": 0.182}, "r2SCAN": {"vacuum_step_hafnia_less_silica_eV": -0.554, "slab_gap_eV": 2.54, "highest_filled_state_shares": {"Si": 0.0, "O": 0.95, "Hf": 0.05, "Sn": 0.0, "Nb": 0.0}, "lowest_empty_state_shares": {"Si": 0.02, "O": 0.5, "Hf": 0.02, "Sn": 0.3, "Nb": 0.16}, "threshold_shift_V": -1.467, "largest_force_left_eV_per_angstrom": 0.067, "dopants": {"Nb": {"effective_coordination_number": 4.64, "oxygen_bond_angstrom": 1.912, "share_of_its_oxygens_on_Si": 0.16, "share_of_its_oxygens_on_Hf": 0.53}, "Sn": {"effective_coordination_number": 4.71, "oxygen_bond_angstrom": 2.004, "share_of_its_oxygens_on_Si": 0.24, "share_of_its_oxygens_on_Hf": 0.47}}, "Si_O_Si_bridges": 44, "oxygens_on_one_Si": 8, "O_O_bonds": 0}, "structure_from_the_learned_potentials": {"cell_angstrom": [10.5, 10.5, 30.0], "elements": "Si O O Si O O Si O O O O O O O O O O O Si Si O Si O O O O Si Si O O Si O O Si Si O Si O Si Si O O O O Si Si O O O O O O O Si Si O O O Si Si Si O O Si O O O Si O O O Si O Hf Hf O Hf O O O Hf O O Hf O O O O O O Hf Hf Hf O O O O Hf O Hf Hf O O Hf Hf O O Hf O Hf Hf O Hf O Hf O Hf O O O O O Hf O O Hf O O O Hf O O O O O O O O O O O Hf O Hf Sn Sn O O O O O O O O O O Nb O O O Sn O Sn Nb O O Nb O Nb O", "tags": "11011001011100100110111101100100010001010000011110010010001101101000101011122212211221222112121122221112122112222112111122112212112121122122111211111111111111111111111111", "positions_angstrom": [[2.74, 9.366, 11.28], [3.316, 6.744, 9.955], [6.627, 9.704, 5.636], [5.08, 8.474, 14.17], [7.725, 6.159, 12.471], [6.718, 4.893, 7.83], [4.509, 2.993, 8.543], [5.903, 2.877, 9.349], [7.6, 8.615, 7.928], [4.817, 6.901, 14.273], [2.849, 4.473, 15.117], [6.965, 9.755, 10.656], [5.556, 5.339, 5.493], [1.045, 4.351, 6.154], [3.866, 9.819, 10.162], [8.348, 3.036, 8.493], [1.243, 9.675, 5.767], [7.259, 4.757, 10.417], [1.01, 4.242, 12.154], [0.204, 8.68, 6.544], [1.045, 6.16, 16.294], [6.95, 9.835, 12.295], [10.241, 5.001, 12.834], [1.318, 9.156, 10.557], [4.457, 6.346, 7.612], [8.181, 9.145, 13.137], [3.485, 6.437, 11.525], [7.862, 9.688, 6.713], [9.864, 2.401, 6.456], [1.513, 2.884, 12.967], [4.021, 10.445, 8.653], [7.293, 3.114, 6.045], [2.915, 6.08, 5.52], [0.897, 2.31, 9.906], [3.371, 5.82, 8.675], [4.822, 3.277, 6.964], [7.117, 3.914, 9.074], [9.235, 9.025, 10.059], [1.555, 5.878, 6.409], [6.719, 6.085, 11.189], [3.652, 4.265, 9.093], [3.831, 10.454, 5.532], [1.917, 5.953, 7.99], [3.85, 1.557, 8.742], [6.113, 4.17, 6.491], [2.568, 1.761, 12.312], [7.069, 7.282, 10.151], [2.482, 0.066, 12.439], [6.886, 0.894, 12.698], [1.891, 1.73, 6.385], [5.171, 9.845, 7.671], [2.294, 1.938, 10.711], [8.015, 0.734, 7.202], [0.844, 2.901, 6.89], [8.641, 5.032, 13.24], [9.223, 9.119, 6.035], [2.683, 10.059, 7.817], [0.941, 3.118, 8.503], [0.14, 9.672, 9.582], [7.702, 8.682, 9.624], [2.395, 0.167, 6.33], [3.126, 7.967, 12.083], [5.592, 9.048, 12.76], [8.362, 2.306, 7.022], [0.159, 0.842, 9.641], [4.749, 7.971, 5.614], [0.517, 7.113, 6.152], [4.431, 6.442, 5.998], [2.33, 5.3, 11.966], [0.293, 8.938, 8.15], [0.337, 3.543, 10.828], [5.069, 9.499, 6.072], [5.245, 5.503, 18.943], [3.871, 0.631, 19.181], [6.565, 5.578, 20.45], [3.727, 9.108, 22.688], [4.844, 7.359, 22.976], [6.21, 0.356, 24.449], [10.346, 1.546, 18.575], [3.726, 5.613, 22.688], [4.842, 0.358, 22.974], [7.572, 3.883, 20.376], [5.182, 2.482, 18.672], [7.508, 9.102, 24.077], [3.727, 2.11, 22.686], [10.438, 7.316, 20.911], [8.978, 5.605, 22.688], [6.254, 2.102, 22.49], [8.652, 0.352, 24.499], [7.651, 0.219, 20.23], [6.637, 3.104, 17.042], [2.259, 9.106, 24.081], [0.78, 5.608, 20.218], [3.403, 3.86, 24.5], [2.809, 2.241, 19.92], [4.999, 3.811, 20.874], [8.652, 3.851, 24.498], [4.842, 3.861, 22.974], [8.657, 7.354, 24.505], [7.504, 2.101, 24.075], [3.842, 7.047, 19.154], [6.209, 8.925, 15.323], [10.458, 3.858, 20.844], [2.257, 2.108, 24.076], [4.215, 5.841, 15.855], [0.961, 3.859, 24.45], [8.979, 9.102, 22.688], [0.755, 9.134, 20.365], [2.926, 2.84, 17.032], [10.096, 7.354, 22.98], [10.092, 3.853, 22.975], [1.008, 9.097, 22.497], [7.507, 5.603, 24.077], [10.375, 0.379, 20.908], [6.475, 9.04, 20.333], [3.408, 7.361, 24.507], [0.789, 2.109, 20.181], [1.422, 4.011, 18.774], [5.46, 2.053, 15.376], [5.099, 0.509, 20.749], [6.255, 9.1, 22.493], [6.215, 7.354, 24.45], [8.83, 0.319, 18.305], [2.078, 1.129, 15.056], [6.211, 3.857, 24.448], [2.256, 5.609, 24.08], [2.808, 5.546, 20.239], [1.004, 2.102, 22.492], [10.093, 6.06, 18.406], [6.611, 2.16, 20.285], [6.255, 5.604, 22.492], [2.244, 10.249, 19.741], [1.005, 5.602, 22.494], [3.168, 5.462, 17.655], [10.336, 3.885, 16.451], [3.403, 0.36, 24.499], [8.976, 2.101, 22.684], [4.952, 7.307, 20.87], [0.965, 7.353, 24.456], [0.961, 0.358, 24.45], [10.05, 9.133, 18.715], [3.726, 3.954, 19.232], [7.576, 1.932, 18.394], [10.093, 0.353, 22.975], [8.919, 9.054, 14.959], [6.971, 2.269, 14.029], [7.466, 7.355, 20.209], [1.828, 7.623, 19.081], [7.803, 4.765, 17.467], [0.288, 9.279, 14.19], [9.277, 7.559, 16.278], [4.527, 7.531, 17.101], [8.846, 10.422, 16.322], [7.025, 9.351, 18.124], [4.447, 0.218, 17.211], [5.542, 4.553, 16.096], [5.484, 9.207, 17.139], [3.923, 2.172, 13.103], [7.938, 2.555, 15.678], [1.596, 9.158, 16.595], [0.472, 7.741, 17.529], [4.705, 9.034, 19.102], [3.541, 2.541, 15.088], [1.626, 4.343, 16.917], [3.702, 9.202, 14.657], [8.627, 5.452, 14.808], [1.916, 9.813, 14.92], [5.106, 6.032, 11.623], [9.252, 5.432, 16.612], [7.891, 3.62, 12.972]]}, "structure_after_r2SCAN": {"cell_angstrom": [10.5, 10.5, 30.0], "elements": "Si O O Si O O Si O O O O O O O O O O O Si Si O Si O O O O Si Si O O Si O O Si Si O Si O Si Si O O O O Si Si O O O O O O O Si Si O O O Si Si Si O O Si O O O Si O O O Si O Hf Hf O Hf O O O Hf O O Hf O O O O O O Hf Hf Hf O O O O Hf O Hf Hf O O Hf Hf O O Hf O Hf Hf O Hf O Hf O Hf O O O O O Hf O O Hf O O O Hf O O O O O O O O O O O Hf O Hf Sn Sn O O O O O O O O O O Nb O O O Sn O Sn Nb O O Nb O Nb O", "tags": "11011001011100100110111101100100010001010000011110010010001101101000101011122212211221222112121122221112122112222112111122112212112121122122111211111111111111111111111111", "positions_angstrom": [[2.782, 9.388, 11.268], [3.347, 6.773, 9.933], [6.627, 9.704, 5.636], [5.335, 8.577, 14.037], [7.802, 6.258, 12.398], [6.718, 4.893, 7.83], [4.509, 2.993, 8.543], [5.898, 2.89, 9.357], [7.6, 8.615, 7.928], [5.057, 7.009, 14.123], [3.122, 4.557, 14.943], [7.072, 9.891, 10.51], [5.556, 5.339, 5.493], [1.045, 4.351, 6.154], [3.903, 9.822, 10.154], [8.348, 3.036, 8.493], [1.243, 9.675, 5.767], [7.282, 4.803, 10.384], [1.074, 4.287, 12.107], [0.204, 8.68, 6.544], [1.417, 6.31, 16.111], [7.109, 9.991, 12.148], [10.348, 5.129, 12.753], [1.356, 9.187, 10.554], [4.457, 6.346, 7.612], [8.399, 9.426, 12.99], [3.538, 6.468, 11.5], [7.862, 9.688, 6.713], [9.864, 2.401, 6.456], [1.569, 2.933, 12.926], [4.021, 10.445, 8.653], [7.293, 3.114, 6.045], [2.915, 6.08, 5.52], [0.887, 2.305, 9.903], [3.371, 5.82, 8.675], [4.822, 3.277, 6.964], [7.117, 3.914, 9.074], [9.283, 8.95, 10.061], [1.555, 5.878, 6.409], [6.752, 6.132, 11.158], [3.652, 4.265, 9.093], [3.831, 10.454, 5.532], [1.917, 5.953, 7.99], [3.85, 1.557, 8.742], [6.113, 4.17, 6.491], [2.622, 1.81, 12.274], [7.04, 7.353, 10.139], [2.566, 0.101, 12.423], [6.941, 1.06, 12.484], [1.891, 1.73, 6.385], [5.171, 9.845, 7.671], [2.287, 1.922, 10.68], [8.015, 0.734, 7.202], [0.844, 2.901, 6.89], [8.752, 5.157, 13.16], [9.223, 9.119, 6.035], [2.683, 10.059, 7.817], [0.941, 3.118, 8.503], [0.155, 9.665, 9.59], [7.74, 8.702, 9.594], [2.395, 0.167, 6.33], [3.181, 7.996, 12.066], [5.808, 9.118, 12.603], [8.362, 2.306, 7.022], [0.137, 0.839, 9.642], [4.749, 7.971, 5.614], [0.517, 7.113, 6.152], [4.431, 6.442, 5.998], [2.4, 5.318, 11.912], [0.293, 8.938, 8.15], [0.354, 3.552, 10.821], [5.069, 9.499, 6.072], [5.544, 5.584, 18.745], [4.155, 0.726, 18.997], [6.864, 5.658, 20.254], [4.039, 9.178, 22.487], [5.156, 7.43, 22.776], [6.521, 0.427, 24.248], [10.654, 1.656, 18.378], [4.037, 5.684, 22.487], [5.154, 0.429, 22.773], [7.873, 3.965, 20.199], [5.477, 2.574, 18.464], [7.82, 9.172, 23.876], [4.039, 2.181, 22.485], [10.748, 7.387, 20.707], [9.289, 5.676, 22.487], [6.565, 2.173, 22.289], [8.964, 0.423, 24.298], [7.942, 0.301, 20.043], [6.911, 3.186, 16.887], [2.571, 9.177, 23.88], [1.102, 5.685, 20.047], [3.715, 3.931, 24.299], [3.103, 2.347, 19.71], [5.311, 3.882, 20.667], [8.964, 3.921, 24.297], [5.154, 3.932, 22.773], [8.969, 7.425, 24.304], [7.816, 2.172, 23.874], [4.145, 7.13, 18.954], [6.501, 9.02, 15.149], [10.772, 3.929, 20.642], [2.568, 2.179, 23.875], [4.506, 5.914, 15.69], [1.272, 3.93, 24.249], [9.29, 9.172, 22.487], [1.047, 9.216, 20.172], [3.184, 2.951, 16.879], [10.408, 7.424, 22.779], [10.404, 3.924, 22.774], [1.319, 9.168, 22.296], [7.819, 5.674, 23.876], [10.655, 0.45, 20.696], [6.771, 9.115, 20.14], [3.72, 7.432, 24.306], [1.095, 2.175, 19.993], [1.702, 4.145, 18.567], [5.69, 2.147, 15.196], [5.389, 0.594, 20.55], [6.567, 9.171, 22.292], [6.527, 7.425, 24.25], [9.13, 0.428, 18.154], [2.295, 1.223, 14.933], [6.522, 3.928, 24.248], [2.568, 5.68, 23.879], [3.121, 5.63, 20.052], [1.315, 2.173, 22.291], [10.369, 6.173, 18.196], [6.904, 2.253, 20.11], [6.566, 5.675, 22.291], [2.527, 10.355, 19.559], [1.317, 5.673, 22.294], [3.476, 5.552, 17.473], [10.589, 4.05, 16.237], [3.714, 0.431, 24.298], [9.288, 2.172, 22.484], [5.261, 7.385, 20.665], [1.277, 7.424, 24.254], [1.273, 0.429, 24.249], [10.347, 9.231, 18.516], [4.026, 4.045, 19.022], [7.881, 2.035, 18.222], [10.404, 0.424, 22.774], [9.152, 9.171, 14.802], [7.216, 2.331, 13.887], [7.764, 7.436, 20.007], [2.128, 7.706, 18.884], [8.055, 4.837, 17.371], [0.528, 9.342, 14.052], [9.559, 7.668, 16.094], [4.84, 7.608, 16.922], [9.117, 10.534, 16.162], [7.31, 9.442, 17.937], [4.734, 0.32, 17.029], [5.854, 4.647, 15.895], [5.765, 9.303, 16.97], [4.009, 2.252, 12.963], [8.198, 2.59, 15.519], [1.894, 9.26, 16.435], [0.764, 7.846, 17.333], [4.989, 9.123, 18.91], [3.777, 2.614, 14.962], [1.893, 4.491, 16.722], [3.976, 9.332, 14.525], [8.744, 5.584, 14.715], [2.163, 9.91, 14.756], [5.146, 6.041, 11.585], [9.467, 5.543, 16.494], [8.054, 3.732, 12.851]]}, "run_times": ["melt and quench of 2 cells with the learned potential PET-MAD, 64 runs (170 atoms): 2,131 to 8,545 s each on 4 vCPUs (AMD EPYC, Intel Xeon).", "r²SCAN relaxation, 128 runs (170 atoms): 104 to 881 s each on 16 vCPUs (AMD EPYC, Intel Xeon).", "HSE06 single point, 3 runs (170 atoms): 659 to 1,040 s each on 16 vCPUs (AMD EPYC, Intel Xeon)."]}